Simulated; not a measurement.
{"formula": "Rb3K4NaCl8", "space_group": "R-3m", "property": "spin–orbit splittings at the band edges", "method": {"name": "r²SCAN with spin–orbit coupling", "program": "dft", "known_error": "In our tests on 11 semiconductors with no atom heavier than tellurium, r²SCAN's split-off energies were typically 5% under the measured ones (in Carrier and Wei, arXiv:cond-mat/0403409), while its gaps are usually too narrow, and its spin splittings have had only one test against measurement (Sakano et al., arXiv:1205.3005)."}, "notes": ["The bands, and so the gap, were made self-consistent with spin–orbit coupling, with no atom moved.", "The crystal has an inversion, which with time reversal keeps every level twofold, so no band's spins are split.", "The remaining notes are on the crystal's structure and ground state.", "The gap of a halide in r²SCAN+rVV10 is typically 25 to 35% too narrow, by our tests."], "caution": "Some of these results are doubtful; see the notes after them.", "values": {"r²SCAN_gap_without_the_coupling_eV": 5.66, "r²SCAN_gap_with_the_coupling_eV": 5.62, "valence_top_at": "Γ", "conduction_bottom_at": "Γ", "valence_spin_splitting_meV": 0, "valence_spin_splitting_coefficient_α_eV_Å": 0, "conduction_spin_splitting_meV": 0, "conduction_spin_splitting_coefficient_α_eV_Å": 0}, "structure": {"cell": {"a": 8.903, "c": 21.786}, "sites": [["Rb", "9d", 0.5, 0, 0.5], ["K", "3a", 0, 0, 0], ["K", "9e", 0.5, 0, 0], ["Na", "3b", 0, 0, 0.5], ["Cl", "6c", 0, 0, 0.2548], ["Cl", "18h", 0.1576, 0.8424, 0.5832]], "relaxed_in": "r²SCAN+rVV10", "starting_structure": "a calculated one from the Alexandria database"}, "ground_state": {"method": "r²SCAN+rVV10", "program": "dft", "energy_above_hull_meV_per_atom": 27, "magnetic_order": "none"}, "notes_on_the_results": {"notes": ["Without the coupling, the valence edge at Γ has three levels within 4.4 meV. With it, the second pair of levels there lies 2.5 meV lower than the first, and the third 123 meV lower. The closest fit to one threefold level has a split-off energy of 122 meV. That doesn't count as a value, since without the coupling another level lies only 152 meV beyond them, and may be among those pairs.", "Without the coupling, the conduction edge isn't a threefold level that lies clear of the other bands, so it gets no split-off energy."]}, "run_times": {"this_property": ["r²SCAN single point, 2 runs (16 atoms): 14 s (3×3×3 k-mesh) and 23 s (108 k-points) on 4 vCPUs (Intel Xeon).", "r²SCAN single point with band energies (16 atoms, 3×3×3 k-mesh, bands at 35 k-points): 10 s on 16 vCPUs (Intel Xeon).", "r²SCAN single point with band energies (16 atoms, 3×3×3 k-mesh, bands at 3 k-points): 14 s on 4 vCPUs (Intel Xeon).", "r²SCAN+SOC single point with band energies (16 atoms, 3×3×3 k-mesh, with a search for the band edges over many further k-points): 17 s on 16 vCPUs (Intel Xeon).", "Together these used 11 vCPU-minutes."]}}